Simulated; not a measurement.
{"formula": "TlFe2Cl8", "space_group": "C2/m", "property": "orbital make-up of the electronic states", "method": {"name": "r²SCAN+U+rVV10 (U = 2.5 eV on Fe), with Löwdin's projections of the states", "program": "our DFT code", "known_error": "In our tests on eleven compounds of Cr to Ni, VASP's U, which acts on other orbitals than our DFT code's, gave the d states 1 to 9 points more of the valence edge, in one made the lowest empty state another band's, and moved the d states' centre up by up to 0.4 eV and the anion's p down by up to 0.6 in the five where those were compared, while another choice of orbitals often changes a share by 10 to 60% of itself."}, "notes": ["Our DFT code projects the states on free atoms' orbitals, made orthogonal by Löwdin's method, and our own script averages over energy, so counts and shares are approximate.", "A shell's centre is the mean energy of the middle 80% of its filled states, over all its element's atoms, and its marks are the means around their 10% and 90% points. Its count includes its share of the bonds, so a formally empty shell has one too.", "Energies are from the valence-band top, and states are counted down to −12 eV, or −17 for Tl 6s, Tl 6p and Cl 3p. A shell may have gaps between its marks, so its centre is a mean and needn't be a level. Weight in a distant band can pull a mark far out, and the centre too.", "The U lowers the filled states of the shell that it acts on and raises the empty ones, so these figures depend on its size.", "The shares of the highest filled and the lowest empty state are means over any states that are degenerate with them. Those within 0.3 eV can differ, since a flatter band nearby can outweigh that state.", "The rest of the states lies in shells that aren't named, such as most elements' outer s, or in no orbital, as between the atoms. Most metals' empty p shells aren't projected on, so their neighbours' counts and shares take in part of that weight.", "These states are calculated without spin–orbit coupling, which would split Tl 6p.", "The remaining notes are on the crystal's structure and ground state.", "In our tests on five chlorides and bromides, the gap in r²SCAN with a U was up to 1.5 eV too narrow.", "r²SCAN+U+rVV10 can choose the wrong magnetic order, or give one to a crystal that really has none."], "structure": {"cell": {"a": 12.76, "b": 7.397, "c": 6.576, "beta": 101.14}, "sites": [["Tl", "2a", 0, 0, 0], ["Fe", "4i", 0.1985, 0, 0.6612], ["Cl", "4i", 0.1781, 0, 0.3167], ["Cl", "4i", 0.369, 0, 0.7732], ["Cl", "8j", 0.1108, 0.2295, 0.7713]], "relaxed_in": "r²SCAN+U+rVV10 (U = 2.5 eV on Fe)", "starting_structure": "a calculated one from the Alexandria database"}, "values": {"filled_shells": {"Tl 6s": {"electrons_per_atom": 1.5, "centre_eV": -4.41, "lower_mark_eV": -7.9, "upper_mark_eV": -0.1}, "Tl 6p": {"electrons_per_atom": 1.1, "centre_eV": null, "lower_mark_eV": null, "upper_mark_eV": -2.3}, "Fe 3d": {"electrons_per_atom": 5.9, "centre_eV": -6.0, "lower_mark_eV": -6.8, "upper_mark_eV": -2.1}, "Cl 3p": {"electrons_per_atom": 5.4, "centre_eV": -2.46, "lower_mark_eV": -4.4, "upper_mark_eV": -1.2}}, "shares_within_0.3_eV_of_the_valence_band_top_percent": {"Cl 3p": 41, "Tl 6s": 34, "Fe 3d": 20, "the rest": 4}, "shares_within_0.3_eV_of_the_conduction_band_bottom_percent": {"Cl 3p": 53, "Tl 6s": 42, "Fe 3d": 2, "the rest": 3}, "shares_of_the_highest_filled_state_percent": {"Cl 3p": 46, "Tl 6s": 36, "Fe 3d": 13, "the rest": 4}, "shares_of_the_lowest_empty_state_percent": {"Cl 3p": 53, "Tl 6s": 41, "Fe 3d": 2, "the rest": 4}}, "ground_state": {"method": "r²SCAN+U+rVV10", "program": "our DFT code", "energy_above_hull_meV_per_atom": 87, "magnetic_order": "antiferromagnetic"}, "notes_on_the_results": {"notes": ["Part of Tl 6p lies far down, among the s bands, which pull its lower mark down to −15.2 eV, and can pull its centre too, which comes out at −7.18 eV, so neither is given as a value."]}, "run_times": {"this_property": ["Our DFT code, r²SCAN+U+rVV10 single point with density of states (22 atoms, 60 k-points, 360-point k-mesh for the density of states, spin-polarised): 3.3 min on 16 vCPUs (Intel Xeon)."]}}